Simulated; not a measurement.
{"formula": "ErPdBi", "space_group": "F-43m", "property": "relaxed structure and ground state", "method": {"name": "r²SCANh", "program": "our DFT code", "in_general": "The crystal is relaxed with density functional theory in our DFT code, a plane-wave PAW code, using r²SCANh, a hybrid of r²SCAN with a tenth of exact exchange, with spin. DFT starts from a learned potential's guess (PET-MAD or PET-OMat) where that lies near the starting structure, and from the starting structure too where the guess goes far. A few collinear magnetic orders are tried wherever a moment survives, and the relaxation keeps the starting symmetry unless such an order lowers it. All this is at 0 K, for perfectly ordered crystals, without zero-point energy, spin–orbit coupling, a Hubbard U or long-range dispersion forces. Here r²SCAN relaxes each crystal first and searches its magnetic orders. r²SCANh then relaxes it again on a coarser k-mesh, and its energy is corrected to the usual mesh by the change that r²SCAN shows between the two. That leaves an error of about 2 meV per atom in an insulator, and up to 20 in a metal. Where both functionals give a crystal no moments and a gap of over 0.15 eV, and r²SCAN shows that the coarser mesh displaces its structure, that is corrected in the same way.", "caveats": ["Holding 4f in the core can leave false steps in formation energy against La and Lu, which keep it in the valence. We haven't measured them in r²SCANh. A frozen 4f shell overstates the lanthanides' contraction. In our r²SCAN tests against measured cells, insulators' volumes were typically 2% too large with Pr or Nd and 1 to 2% too small with Dy to Tm, against 0.5% too large with Y, La or Lu.", "Spin–orbit coupling, which is left out, may narrow or close this gap. In our tests on 266 insulators with bismuth, pooled over methods from PBE and r²SCAN to hybrids and G₀W₀, it took 0.45 eV off the gap in the median, and up to 1.7.", "Our PAW files hold the 4f electrons of Er in the core, as those of a trivalent ion, so its 4f moments and levels are left out unless a method treats that shell by name."]}, "notes": ["Er is calculated as trivalent, with its 4f electrons held in the core, so their moment and levels are left out. Its PAW file is pslibrary's, regenerated by Quantum ESPRESSO 7.5's atomic code with an added f projector that was set by agreement with VASP.", "Holding 4f in the core can leave false steps in formation energy against La and Lu, which keep it in the valence. We haven't measured them in r²SCANh. A frozen 4f shell overstates the lanthanides' contraction. In our r²SCAN tests against measured cells, insulators' volumes were typically 2% too large with Pr or Nd and 1 to 2% too small with Dy to Tm, against 0.5% too large with Y, La or Lu."], "values": {"volume_Å3_per_atom": 24.16, "density_g_per_cm3": 11.06, "band_gap_eV": 0.28, "least_direct_gap_eV": 0.28, "magnetic_order_without_4f_moments": "none"}, "structure": {"cell": {"a": 6.618}, "sites": [["Er", "4a", 0, 0, 0], ["Pd", "4c", 0.25, 0.25, 0.25], ["Bi", "4b", 0.5, 0.5, 0.5]], "relaxed_in": "r²SCANh", "starting_structure": "a calculated one from the Materials Project", "before_relaxation": {"space_group": "F-43m", "cell": {"a": 6.642}, "sites": [["Er", "4a", 0, 0, 0], ["Pd", "4c", 0.25, 0.25, 0.25], ["Bi", "4b", 0.5, 0.5, 0.5]]}}, "notes_on_the_results": {"notes": ["Relaxed ErPdBi: space group F-43m, 3 atoms in the primitive cell, 24.16 Å³ per atom, 11.06 g/cm³", "Neighbours: Er has 4 Pd at 2.87 Å and 6 Bi at 3.31 Å. Pd has 4 Bi at 2.87 Å and 4 Er at 2.87 Å. Bi has 4 Pd at 2.87 Å and 6 Er at 3.31 Å.", "Formation energy: −1.141 eV per atom, from hcp Er (space group P6_3/mmc), fcc Pd (space group Fm-3m, ferromagnetic in the lowest state that our search found in r²SCANh, unlike the real metal) and rhombohedral Bi (space group R-3m).", "Magnetism: no moments. Er's 4f moment is left out, since its 4f electrons are held in the core. No lower state with moments came from a search in r²SCAN, or from a start with high spins in r²SCANh.", "r²SCAN had relaxed the crystal to 24.33 Å³ per atom.", "Band gap (r²SCANh): 0.28 eV, direct, at Γ. Spin–orbit coupling, which is left out, may narrow or close this gap. In our tests on 266 insulators with bismuth, pooled over methods from PBE and r²SCAN to hybrids and G₀W₀, it took 0.45 eV off the gap in the median, and up to 1.7. On this structure r²SCAN has no gap."]}, "run_times": {"this_calculation": ["The learned potential PET-OMat, first guess at the structure, which DFT may not use (3 atoms): 15 s on 4 vCPUs (AMD EPYC).", "Our DFT code, r²SCAN single point, 6 runs (3 atoms): from 4 s (7×7×7 k-mesh) to 8 s (14×14×14 k-mesh) on 4 vCPUs, summing to 35 s.", "Our DFT code, r²SCAN relaxation, 2 runs (3 atoms): 7 s (8×8×8 k-mesh, 4 steps) and 17 s (14×14×14 k-mesh, 5 steps) on 4 vCPUs (Intel Xeon).", "Our DFT code, r²SCANh single point, 4 runs (3 atoms): from 8 s (6×6×6 k-mesh) to 58 s (7×7×7 k-mesh, spin-polarised) on 16 vCPUs, summing to 2.4 min.", "Our DFT code, r²SCANh relaxation (3 atoms, 7×7×7 k-mesh, 4 steps): 2.3 min on 16 vCPUs (Intel Xeon).", "Our DFT code, r²SCAN single point with band energies, 3 runs (3 atoms, 9×9×9 k-mesh): from 4 s (bands at 2 k-points) to 10 s (bands at 332 k-points) on 4 vCPUs (AMD EPYC), summing to 21 s.", "Our DFT code, r²SCANh single point with band energies, 4 runs (3 atoms, 6×6×6 k-mesh): from 11 s to 24 s (both of those: bands at 2 k-points) on 16 vCPUs, summing to 69 s.", "Together these used 1.7 vCPU-hours."]}}